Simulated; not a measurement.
{"material": "amorphous SiO₂/largely crystalline HfO₂ with an oxide layer of 75% Ce and 25% Al", "family": "dipole layers between amorphous silica and largely crystalline hafnia", "design": {"dopant": "Al", "codopant": "Ce", "share": 75}, "added_cations_1e14_per_cm2": {"Al": 1.81, "Ce": 5.44}, "method": "Learned potentials made this structure. NEP89 quenched the two films, and PET-MAD relaxed them, and then, with every mass set to 25 u, melted the middle of the stack at 5000 K, held it at 3200 K for 4.5 ps, cooled it to 1400 K in 9 ps and then to 100 K, and relaxed it. r²SCAN at 500 eV (PAW, Γ point, dipole correction) then relaxed it for up to 12 steps, towards 0.12 eV/Å. Atoms tagged 0 stayed where the potentials put them, and those tagged 2 moved as one body. The undoped stacks' and crystalline oxides' values were calculated beforehand in the DFT code, with the same PAW files. A threshold shift is the vacuum step of a blank, which is the same stack with a layer of HfO₂, less this stack's.", "check_against_measurements": "This method missed its check: for six elements, differences between mean shifts were 0.32 V off, where 0.25 was allowed and predicting no change gives 0.44. That supports a large change's direction, and not its size. The other quantities are unchecked. Measured with Al alone, in other stacks: +40 mV for each 10¹⁴/cm² (Suarez-Segovia et al., IEEE Electron Device Letters), and +0.12 V for 0.56 nm of its oxide (Zheng et al., IEEE Transactions on Electron Devices, 2022). No measured shift was compared for Ce.", "limits": "There is no silicon channel, gate metal or fixed charge, and the layer was put at the interface by hand. The potentials have no explicit long-range electrostatics. PET-MAD's energies favour large dipoles more than r²SCAN's do, so it probably exaggerates differences between layers. The slab's free faces can set its gap. The melt's height is fixed by an assumed volume for each oxide, which the added thickness mostly repeats.", "note": "This is one small glass. Its step scatters from glass to glass by 0.6 to 1.2 V, depending on the layer, so only the mean of many is a prediction. A state's shares are as the DFT code divides it among the atoms, and another division would give other shares.", "zero_of_the_shifts": "The blank only adds HfO₂ to HfO₂, which should shift nothing, yet its vacuum step lies 0.26 ± 0.05 V from that of the stack with no layer, for an unknown cause. So the zero of these shifts is unsure by about that much, and those from the blank were mostly more negative than the measured ones.", "threshold_shift_of_all_cells_V": {"mean": -0.369, "standard_error": 0.062, "cells": 121, "mean_from_the_stack_with_no_layer": -0.102}, "r2SCAN": {"vacuum_step_hafnia_less_silica_eV": -1.462, "slab_gap_eV": 1.186, "highest_filled_state_shares": {"O": 0.95, "Si": 0.03, "Hf": 0.0, "Ce": 0.01, "Al": 0.01}, "lowest_empty_state_shares": {"O": 0.03, "Si": 0.0, "Hf": 0.0, "Ce": 0.97, "Al": 0.0}, "threshold_shift_V": -0.146, "largest_force_left_eV_per_angstrom": 0.115, "dopants": {"Al": {"effective_coordination_number": 4.41, "oxygen_bond_angstrom": 1.825, "share_of_its_oxygens_on_Si": 0.56, "share_of_its_oxygens_on_Hf": 0.44}, "Ce": {"effective_coordination_number": 5.24, "oxygen_bond_angstrom": 2.255, "share_of_its_oxygens_on_Si": 0.44, "share_of_its_oxygens_on_Hf": 0.56}}, "Si_O_Si_bridges": 38, "oxygens_on_one_Si": 20, "O_O_bonds": 0}, "structure_from_the_learned_potentials": {"cell_angstrom": [10.5, 10.5, 29.0], "elements": "O O O Si O Si O Si O O O Si Si O Si O Si O O Si O O O Si Si O O O Si Si O Si O Si O Si O Si O Si O O Si O Si O O O O Si O O O O O O O O O O Si O Si O Si O O O O O Si O Hf Hf O Hf O O O O O O Hf O Hf Hf O Hf O Hf O O O O O Hf Hf Hf O O Hf O Hf O O O O Hf Hf O O O Hf O O O Hf O O Hf O O O Hf O O O O O O Hf O Hf O O O Hf O O Hf O O Hf O O O Ce O Ce Ce O Ce Ce O O O O Al O O O O O Ce O O Al", "tags": "11101001101000111110100100000011100101010110010010110101001111001000111022211212212212111122111211121212112121212212112221222121211121221212122111111111111111111111111", "positions_angstrom": [[2.43, 5.473, 9.676], [3.652, 2.227, 11.279], [4.639, 0.342, 9.806], [3.048, 6.274, 8.392], [5.948, 6.171, 10.066], [3.704, 4.766, 5.927], [3.866, 1.414, 7.438], [4.892, 1.152, 11.251], [6.18, 10.18, 14.724], [5.513, 8.206, 5.312], [8.382, 5.076, 17.129], [8.765, 9.824, 6.245], [5.03, 0.634, 8.254], [2.208, 0.648, 5.489], [8.285, 6.456, 16.292], [1.742, 6.785, 12.243], [5.72, 7.362, 8.939], [6.674, 8.599, 9.361], [8.579, 1.584, 9.719], [8.962, 6.721, 6.436], [6.405, 1.65, 11.431], [8.94, 5.704, 7.716], [10.147, 10.12, 5.401], [10.158, 9.966, 12.841], [7.987, 1.631, 8.232], [7.657, 6.452, 5.466], [0.04, 3.918, 8.873], [5.44, 9.821, 7.363], [5.764, 9.775, 5.756], [8.961, 4.293, 8.513], [4.589, 0.186, 12.572], [8.113, 8.647, 10.171], [1.448, 8.423, 9.886], [3.611, 1.467, 5.837], [2.461, 5.691, 5.324], [7.4, 5.748, 10.761], [8.666, 0.412, 7.435], [0.834, 7.486, 11.064], [1.766, 6.825, 7.571], [0.562, 9.578, 9.075], [6.324, 6.992, 7.51], [8.09, 4.578, 9.86], [8.283, 5.04, 13.592], [6.371, 1.542, 8.305], [6.106, 6.777, 5.904], [9.506, 9.046, 9.34], [8.414, 3.063, 7.583], [5.112, 5.533, 5.501], [0.907, 0.461, 9.848], [1.471, 6.856, 5.962], [7.831, 9.708, 11.309], [0.104, 6.212, 10.324], [4.819, 0.511, 5.161], [2.003, 2.687, 13.45], [8.879, 8.308, 6.841], [8.088, 6.315, 14.666], [3.632, 4.993, 7.548], [3.628, 3.132, 5.515], [5.593, 4.106, 16.374], [1.192, 0.013, 13.013], [4.917, 0.526, 14.13], [8.24, 7.131, 10.764], [1.202, 9.896, 5.907], [1.726, 8.403, 5.428], [4.849, 2.79, 15.772], [1.096, 9.805, 7.512], [4.09, 7.516, 8.591], [7.354, 10.024, 5.428], [9.795, 5.397, 13.098], [1.206, 3.878, 11.217], [0.906, 4.845, 9.951], [10.402, 6.494, 5.694], [4.098, 9.521, 23.405], [9.354, 9.516, 23.418], [5.244, 0.768, 23.839], [2.73, 9.356, 19.722], [1.644, 4.367, 20.185], [0.318, 2.516, 22.021], [7.178, 7.569, 16.723], [5.57, 6.02, 22.02], [5.24, 4.271, 23.835], [1.479, 6.528, 17.899], [4.093, 6.017, 23.405], [8.1, 2.516, 21.834], [2.678, 9.343, 16.25], [1.435, 0.768, 22.303], [4.173, 7.908, 16.786], [5.769, 0.939, 18.52], [1.547, 9.202, 18.017], [8.125, 5.933, 19.734], [0.321, 9.518, 22.022], [8.095, 6.02, 21.834], [9.507, 9.385, 17.733], [6.979, 0.768, 20.176], [3.715, 4.88, 18.415], [1.43, 7.767, 22.299], [1.782, 1.894, 15.302], [5.674, 4.168, 18.431], [6.922, 7.946, 20.139], [2.804, 0.773, 23.778], [10.487, 0.722, 17.657], [10.497, 7.762, 23.833], [2.517, 6.117, 19.574], [5.24, 7.768, 23.836], [7.281, 5.185, 12.297], [9.86, 2.624, 18.126], [8.058, 0.768, 23.796], [5.591, 7.964, 18.306], [4.095, 2.517, 23.407], [3.998, 7.596, 19.551], [2.843, 6.014, 21.816], [6.29, 6.068, 18.583], [1.431, 4.266, 22.3], [2.849, 9.529, 21.818], [1.535, 5.34, 14.688], [5.575, 9.521, 22.026], [8.53, 2.59, 19.719], [1.507, 7.802, 20.245], [2.8, 4.269, 23.774], [9.352, 2.514, 23.417], [0.315, 6.015, 22.017], [6.818, 4.182, 20.191], [8.055, 7.768, 23.791], [6.686, 4.268, 22.316], [10.497, 4.265, 23.835], [1.017, 0.069, 15.888], [2.848, 2.516, 21.817], [8.723, 1.012, 16.378], [2.801, 7.77, 23.768], [10.378, 8.476, 12.015], [8.343, 9.452, 19.58], [9.496, 0.65, 19.599], [9.349, 6.014, 23.416], [3.525, 0.235, 15.01], [8.054, 4.267, 23.79], [8.104, 9.526, 21.835], [8.782, 3.109, 16.366], [0.001, 0.765, 23.838], [9.378, 7.487, 19.259], [6.69, 0.769, 22.32], [5.147, 2.166, 14.287], [5.574, 2.518, 22.027], [6.685, 7.769, 22.317], [9.316, 4.419, 19.908], [1.89, 1.668, 17.567], [9.459, 9.304, 14.163], [2.519, 2.611, 19.344], [8.162, 3.732, 14.523], [7.948, 9.617, 15.793], [0.222, 7.013, 14.121], [9.772, 7.2, 16.368], [1.516, 1.582, 11.53], [2.726, 4.685, 12.82], [1.823, 0.66, 20.151], [3.268, 3.226, 15.844], [4.32, 10.017, 18.65], [0.103, 2.788, 15.67], [8.001, 0.941, 11.22], [1.952, 7.851, 15.263], [4.695, 2.503, 19.265], [6.877, 9.69, 18.084], [5.213, 1.536, 16.729], [7.219, 2.633, 18.117], [3.127, 5.856, 16.067], [4.04, 5.493, 14.168], [9.489, 0.843, 12.256], [0.127, 7.814, 17.935]]}, "structure_after_r2SCAN": {"cell_angstrom": [10.5, 10.5, 29.0], "elements": "O O O Si O Si O Si O O O Si Si O Si O Si O O Si O O O Si Si O O O Si Si O Si O Si O Si O Si O Si O O Si O Si O O O O Si O O O O O O O O O O Si O Si O Si O O O O O Si O Hf Hf O Hf O O O O O O Hf O Hf Hf O Hf O Hf O O O O O Hf Hf Hf O O Hf O Hf O O O O Hf Hf O O O Hf O O O Hf O O Hf O O O Hf O O O O O O Hf O Hf O O O Hf O O Hf O O Hf O O O Ce O Ce Ce O Ce Ce O O O O Al O O O O O Ce O O Al", "tags": "11101001101000111110100100000011100101010110010010110101001111001000111022211212212212111122111211121212112121212212112221222121211121221212122111111111111111111111111", "positions_angstrom": [[2.433, 5.476, 9.681], [3.744, 2.462, 11.177], [4.615, 0.415, 9.812], [3.048, 6.274, 8.392], [5.924, 6.163, 10.024], [3.704, 4.766, 5.927], [3.866, 1.414, 7.438], [4.914, 1.312, 11.192], [6.18, 10.495, 14.615], [5.513, 8.206, 5.312], [8.27, 5.335, 17.083], [8.765, 9.824, 6.245], [5.03, 0.634, 8.254], [2.208, 0.648, 5.489], [8.198, 6.669, 16.158], [1.736, 6.815, 12.154], [5.713, 7.375, 8.926], [6.653, 8.615, 9.373], [8.589, 1.591, 9.708], [8.962, 6.721, 6.436], [6.447, 1.7, 11.421], [8.94, 5.704, 7.716], [10.147, 10.12, 5.401], [10.186, 9.989, 12.73], [7.987, 1.631, 8.232], [7.657, 6.452, 5.466], [0.04, 3.918, 8.873], [5.44, 9.821, 7.363], [5.764, 9.775, 5.756], [8.961, 4.293, 8.513], [4.494, 0.388, 12.508], [8.1, 8.654, 10.166], [1.457, 8.462, 9.844], [3.611, 1.467, 5.837], [2.461, 5.691, 5.324], [7.366, 5.757, 10.716], [8.666, 0.412, 7.435], [0.828, 7.506, 10.985], [1.766, 6.825, 7.571], [0.536, 9.596, 9.052], [6.324, 6.992, 7.51], [8.087, 4.58, 9.857], [8.167, 5.109, 13.532], [6.371, 1.542, 8.305], [6.106, 6.777, 5.904], [9.491, 9.042, 9.331], [8.414, 3.063, 7.583], [5.112, 5.533, 5.501], [0.847, 0.491, 9.808], [1.471, 6.856, 5.962], [7.854, 9.721, 11.313], [0.094, 6.234, 10.254], [4.819, 0.511, 5.161], [2.015, 2.725, 13.324], [8.879, 8.308, 6.841], [8.001, 6.427, 14.551], [3.632, 4.993, 7.548], [3.628, 3.132, 5.515], [5.5, 4.459, 16.151], [1.246, -0.047, 12.828], [4.872, 0.783, 14.04], [8.214, 7.134, 10.748], [1.202, 9.896, 5.907], [1.726, 8.403, 5.428], [4.789, 3.116, 15.57], [1.096, 9.805, 7.512], [4.09, 7.516, 8.591], [7.354, 10.024, 5.428], [9.688, 5.4, 13.037], [1.19, 3.89, 11.189], [0.897, 4.859, 9.928], [10.402, 6.494, 5.694], [3.974, 9.792, 23.18], [9.231, 9.787, 23.192], [5.121, 1.039, 23.614], [2.638, 9.622, 19.51], [1.547, 4.64, 19.964], [0.194, 2.787, 21.796], [7.12, 7.824, 16.543], [5.446, 6.291, 21.795], [5.117, 4.542, 23.61], [1.412, 6.768, 17.683], [3.97, 6.288, 23.18], [7.977, 2.787, 21.609], [2.546, 9.54, 16.002], [1.312, 1.039, 22.078], [4.079, 8.158, 16.578], [5.692, 1.194, 18.31], [1.468, 9.447, 17.796], [8.027, 6.15, 19.501], [0.197, 9.789, 21.797], [7.972, 6.291, 21.609], [9.454, 9.59, 17.55], [6.875, 1.044, 19.962], [3.621, 5.112, 18.226], [1.307, 8.038, 22.074], [1.694, 2.171, 15.23], [5.586, 4.422, 18.214], [6.799, 8.222, 19.91], [2.681, 1.044, 23.553], [10.47, 0.917, 17.584], [10.374, 8.033, 23.608], [2.434, 6.384, 19.369], [5.116, 8.039, 23.611], [7.171, 5.216, 12.246], [9.876, 2.842, 18.034], [7.935, 1.039, 23.571], [5.502, 8.238, 18.109], [3.971, 2.788, 23.182], [3.893, 7.869, 19.33], [2.72, 6.285, 21.591], [6.129, 6.336, 18.383], [1.308, 4.537, 22.075], [2.726, 9.8, 21.592], [1.56, 5.448, 14.53], [5.452, 9.792, 21.801], [8.45, 2.821, 19.557], [1.401, 8.072, 20.008], [2.677, 4.54, 23.548], [9.229, 2.785, 23.192], [0.192, 6.286, 21.792], [6.712, 4.448, 19.965], [7.931, 8.04, 23.566], [6.562, 4.54, 22.091], [10.374, 4.536, 23.61], [0.922, 0.333, 15.7], [2.724, 2.787, 21.592], [8.746, 1.242, 16.282], [2.678, 8.041, 23.543], [10.344, 8.469, 11.935], [8.239, 9.678, 19.388], [9.385, 0.857, 19.438], [9.226, 6.285, 23.191], [3.512, 0.461, 14.937], [7.931, 4.538, 23.565], [7.981, 9.797, 21.61], [8.743, 3.318, 16.299], [-0.122, 1.036, 23.612], [9.284, 7.718, 19.079], [6.566, 1.04, 22.095], [5.056, 2.442, 14.105], [5.451, 2.789, 21.802], [6.561, 8.04, 22.092], [9.213, 4.658, 19.749], [1.851, 1.9, 17.38], [9.49, 9.349, 14.067], [2.453, 2.897, 19.155], [7.994, 3.838, 14.496], [7.97, 9.848, 15.641], [0.148, 7.05, 13.983], [9.694, 7.379, 16.215], [1.635, 1.575, 11.438], [2.772, 4.724, 12.665], [1.673, 0.921, 19.893], [3.209, 3.523, 15.675], [4.251, 10.295, 18.478], [0.057, 3.132, 15.53], [8.024, 0.959, 11.207], [1.872, 8.01, 15.048], [4.622, 2.762, 19.074], [6.816, 9.962, 17.855], [5.171, 1.897, 16.553], [7.186, 2.888, 17.919], [3.118, 6.078, 15.866], [4.042, 5.649, 13.969], [9.511, 0.889, 12.235], [0.052, 8.026, 17.764]]}, "run_times": ["melt and quench of 2 cells with the learned potential PET-MAD, 64 runs (167 atoms): 2,063 to 5,557 s each on 4 vCPUs (AMD EPYC, Intel Xeon).", "r²SCAN relaxation, 128 runs (167 atoms): 404 to 10,695 s each on 16 vCPUs (AMD EPYC, Intel Xeon).", "HSE06 single point, 3 runs (167 atoms): 471 to 1,102 s each on 16 vCPUs (AMD EPYC, Intel Xeon)."]}